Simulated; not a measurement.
{"formula": "KGeVTe3", "space_group": "P2_1/m", "property": "relaxed structure and formation energy", "method": {"name": "r²SCAN+rVV10", "program": "dft"}, "notes": ["A learned potential took the relaxation's first steps, and DFT finished it. No distortion of lower symmetry was looked for, except any that an order of spins or orbitals brings, so the crystal may be unstable against one.", "The values with spin–orbit coupling rest on a further run, with no atom moved and the spins started along c. All the others leave it out.", "The hull is built from a list of measured and predicted phases of these elements, in the same method. Most of those were relaxed by a learned potential and then loosely by DFT, which in a few left the potential's cell as it was.", "In our tests the cohesive energies of 22 transition metals missed by 0.4 eV per atom on average, and a compound carries its elements' errors in proportion.", "A label such as Te1 counts that element's sites, in the structure's order.", "Our list of phases has no other structure of this formula, so none was compared.", "r²SCAN+rVV10 can choose the wrong magnetic order, or give one to a crystal that really has none."], "caution": "Some of these results are doubtful; see the notes after them.", "values": {"formation_energy_eV_per_atom": -0.595, "energy_above_hull_meV_per_atom": 48, "cohesive_energy_eV_per_atom": 3.5, "band_gap_eV": 0.19, "gap_is_direct": false, "least_direct_gap_eV": 0.38, "density_g_per_cm3": 4.98, "volume_Å3_per_atom": 30.31, "magnetic_order": "ferromagnetic", "kind_of_order_is_decided_in_this_method": true, "net_moment_μB_per_formula_unit": 2.0, "formation_energy_with_spin_orbit_eV_per_atom": -0.59, "band_gap_with_spin_orbit_eV": 0.16, "dimensions_of_bonding": 3, "is_polar": false, "nearest_neighbours_Å": {"Ge–Te": 2.64, "V–Te": 2.65, "K–Ge": 3.39}, "neighbours": {"K": "1 Ge at 3.39 Å, 7 Te at 3.52 to 3.75 Å and 2 K at 4.05 Å", "Ge": "3 Te (1 at 2.64 and 2 at 2.78 Å), 2 Ge at 2.80 Å and 1 K at 3.39 Å", "V": "6 Te at 2.65 to 2.93 Å [VTe₆ octahedron, uneven bonds, angles 85 to 101°]", "Te1": "3 V (1 at 2.65 and 2 at 2.77 Å) and 2 K at 3.52 Å", "Te2": "1 Ge at 2.64 Å, 2 V at 2.84 Å and 2 K at 3.58 Å", "Te3": "2 Ge at 2.78 Å, 1 V at 2.93 Å and 3 K (1 at 3.59 and 2 at 3.75 Å)"}, "shortest_distances_of_other_pairs_Å": {"V–V": 3.45, "Ge–V": 3.95}, "lowest_mixture_of_other_formulas": [{"formula": "VTe2", "space_group": "Pa-3", "share_of_atoms": 0.5, "formation_energy_eV_per_atom": -0.547, "structure_is_by_analogy": true}, {"formula": "K3GeTe3", "space_group": "C2/c", "share_of_atoms": 0.389, "formation_energy_eV_per_atom": -0.951, "structure_is_from": "the Materials Project"}, {"formula": "Ge", "share_of_atoms": 0.111}], "energy_above_that_mixture_meV_per_atom": 48}, "structure": {"cell": {"a": 8.862, "b": 4.054, "c": 11.078, "beta": 113.97}, "sites": [["K", "2e", 0.0668, 0.25, 0.2782], ["Ge", "2e", 0.4303, 0.25, 0.5483], ["V", "2e", 0.5239, 0.25, 0.1328], ["Te", "2e", 0.2789, 0.25, 0.8942], ["Te", "2e", 0.6486, 0.25, 0.7958], ["Te", "2e", 0.7583, 0.25, 0.411]], "relaxed_in": "r²SCAN+rVV10", "before_relaxation": {"source": "a calculated one from the Alexandria database", "space_group": "P2_1/m", "cell": {"a": 8.996, "b": 4.093, "c": 11.2, "beta": 113.38}, "sites": [["K", "2e", 0.0659, 0.25, 0.2774], ["Ge", "2e", 0.4314, 0.25, 0.5496], ["V", "2e", 0.5234, 0.25, 0.1313], ["Te", "2e", 0.2832, 0.25, 0.8958], ["Te", "2e", 0.6447, 0.25, 0.7968], ["Te", "2e", 0.7511, 0.25, 0.403]]}}, "notes_on_the_results": {"notes": ["Through its 3 Te, Ge shares edges with 2 V, and corners with 2 Ge (Ge–Te–Ge 94°). Through its 6 Te, V shares edges with 2 Ge and 4 V. That count leaves out K.", "The formation energy is relative to bcc K, diamond Ge, bcc V and trigonal Te.", "The band gap runs from the top of the valence bands at the zone-boundary point k = (0.5, 0, 0) in the minority spin to the bottom of the conduction bands at a point near k = (0, 0.3, 0.44) in the other. The least direct gap within one spin lies at a point near k = (0.46, 0.12, 0). Here k is in the reciprocal axes of the conventional cell.", "Spin–orbit coupling changes the gap by at most a third, and on average narrows the direct gaps by under a third of the least one, so the bands are taken not to be inverted by it.", "Calculated moments can open a gap as narrow as this crystal's in one that is really a metal, as r²SCAN's do in TaSe₂, though a real gap may also be wider."], "on_the_method": {"known_error": "On compounds with a large volume per atom in our tests, it missed measured formation enthalpies by 0.06 eV per atom and volumes by 1.7% on average. Its competing phases and elements may have used any of our builds. Put on one zero, their energies agreed within 0.13 meV per atom in nine of ten, but about one magnetic run in fifty ended in another state."}}, "run_times": {"relaxation_and_ground_state": ["The learned potential PET-OMat, first guess at the structure, which DFT may not use (12 atoms): 11 s on 4 vCPUs (AMD EPYC).", "r²SCAN+rVV10 single point, 2 runs (12 atoms): 15 s (60 k-points, light settings) and 28 s (30 k-points, spin-polarised) on 4 vCPUs (Intel Xeon).", "r²SCAN+rVV10 single point, 19 runs (spin-polarised): from 8 s (12 atoms, 60 k-points, light settings) to 84 s (48 atoms, 15 k-points, light settings) on 16 vCPUs (Intel Xeon), summing to 8.2 min.", "r²SCAN+rVV10 relaxation (12 atoms, 60 k-points, spin-polarised, 6 steps): 47 s on 16 vCPUs (Intel Xeon).", "r²SCAN+rVV10 single point with band energies, 3 runs (12 atoms, spin-polarised): from 20 s (36 k-points, bands at 21 k-points) to 74 s (120 k-points, bands at 120 k-points) on 16 vCPUs (Intel Xeon), summing to 2.2 min.", "r²SCAN+rVV10+SOC single point with band energies, 2 runs (12 atoms, 36 k-points): 30 s (with a search for the band edges over many further k-points) and 39 s (bands at 21 k-points) on 16 vCPUs (Intel Xeon).", "Together these used 3.3 vCPU-hours."]}}